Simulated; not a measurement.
{"formula": "InAs", "space_group": "F-43m", "property": "the electronic and static permittivities, Born charges and optical vibrations at Γ", "method": {"name": "the dielectric response, starting from the crystal as relaxed in HSE06", "program": "our DFT code", "run_in": "HSE06", "as_run": ["Our DFT code calculated the response to a field and the vibrations at Γ by perturbation theory in HSE06, for the relaxed crystal."], "by_quantity": ["birefringence: HSE06, of the electrons alone, at long wavelengths; in size", "refractive index: HSE06, of the electrons alone, at long wavelengths"], "in_general": "Perturbation theory gives the electronic permittivity and, except in most magnets, the Born charges. Where it can't take the ground state's functional, another stands in. Harmonic vibrations give the ions' part. Against measurements, r²SCAN's electronic permittivity was typically 5% off (HSE06's 2%), at worst 31% high or 66% low, and the top frequency 3%. Across 120 crystals, r²SCAN's static permittivity was typically 4% off below 20, and 21% above. Our DFT code gives the electrons' response and force constants. A repeat uses VASP. Our own scripts take slopes where runs give only forces or Berry phases, impose symmetry and sum rules, find the modes, and apply Gonze and Lee's formulas."}, "notes": ["Our DFT code calculated the response to a field and the vibrations at Γ by perturbation theory in HSE06, for the relaxed crystal."], "values": {"electronic_permittivity": 12.33, "static_permittivity": 15.2, "refractive_index": 3.511, "birefringence": 0, "lowest_optical_vibration_at_Γ_in_cm⁻¹": 213, "highest_vibration_at_Γ_without_the_longitudinal_shift_in_cm⁻¹": 213, "highest_vibration_at_Γ_with_the_longitudinal_shift_in_cm⁻¹": 236}, "structure": {"cell": {"a": 6.109}, "sites": [["In", "4a", 0, 0, 0], ["As", "4c", 0.25, 0.25, 0.25]], "relaxed_in": "HSE06", "starting_structure": "a measured one from the Crystallography Open Database"}, "notes_on_the_results": {"notes": ["Electronic permittivity ε∞, with the ions held: 12.33. Well below the gap and above the vibrations, the mean gives a refractive index of 3.511.", "Born charges in e, as means over directions: In +2.60, As −2.60.", "Static permittivity, with the ions free and the cell held: 15.2. The ions' part comes from the vibration at 213 cm⁻¹, whose kinetic energy is 61% As and 39% In.", "Optical vibrations at Γ, without the longitudinal shift, in cm⁻¹: 213* (×3). Those marked * are infrared-active. With the field that a long polar wave brings, the highest frequency in any direction is 236 cm⁻¹."]}, "run_times": {"this_calculation": ["Our DFT code, HSE06 DFPT Γ-point phonons with their ground state (2 atoms, 9×9×9 k-mesh): 2.0 min on 32 vCPUs (Intel Xeon).", "Our DFT code, HSE06 single point (2 atoms, 5×5×5 k-mesh): 4 s on 16 vCPUs (Intel Xeon).", "Our DFT code, HSE06 DFPT permittivity and Born charges with their ground state (2 atoms, 5×5×5 k-mesh, 8×8×8 non-uniform k-mesh for the field's response in a reduced basis, 3×3×3 k-mesh for the exact exchange in that response): 41 s on 16 vCPUs (Intel Xeon).", "Together these used 78 vCPU-minutes."]}}